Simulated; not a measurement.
{"material": "amorphous P₀.₈Ta₀.₂O₂.₅ on GaN", "family": "amorphous insulators on GaN and silicon carbide", "design": {"channel": "GaN", "host": "P", "guest": "Ta", "share": 0.2, "nitrogen": 0}, "what": "one periodic stack of amorphous P₀.₈Ta₀.₂O₂.₅ and GaN(0001), with two interfaces", "formula": "Ga120Ta6H18N120O84P24", "method": "Quenched from the melt with the learned potential PET-MAD, and partly relaxed in r²SCAN with the channel's inner planes held. The barriers use this stack's line-up, HSE06 edges for the channel, and dielectric-dependent PBE0 edges for the vibrating glass. The channel is two mirrored halves, whose backs are capped with hydrogen and face each other across a gap.", "check_against_measurements": {"summary": "Barriers for holes were compared with 18 photoemission values from three groups, mostly of simple oxides on GaN. A change of insulator within one group's values was 0.63 eV off, against 1.03 eV for predicting no change, but among the metal oxides alone it was hardly better than predicting no change. Barriers for electrons failed the same check (1.6 eV off, no better than no change), and oxynitrides, the interface's own dipole and the other properties are unchecked.", "properties": {"barrier for holes": {"bar": "missed, with an error in a change of 0.63 eV, where 0.5 was allowed and predicting no change gives 1.03", "least_change_taken_as_resolved": "0.65 eV"}}, "failed": {"barrier for electrons": "an error in a change of 1.63 eV, against a bar of 0.50 and 1.60 for predicting no change"}}, "known_limit": "Against 12 measured cases on GaN and SiC, ten of this method's conduction edges were within about 0.8 eV, as often high as low. MgO's was about 3 eV too low, and that of an oxide of Al and Ti 1.5 eV too high. So a change in the barrier for electrons between insulators was no better than predicting none.", "caveats": ["By our own rule, a cell is partly crystallised if its cations' strongest Bragg peak is over half a perfect crystal's. Glassy ones have 0.15 to 0.4 of it, and some lie between.", "The hybrid's gaps of these glasses can miss those of real films by about 2 eV either way. Silica's is 9.9 eV against a measured 8.9 (Afanas'ev and Stesmans, 2000), and MgO's barriers on GaN are 2.3 eV for holes and 0.1 for electrons, against a measured 1.2 and 2.8 (Supardan and colleagues, 2019)."], "quench_ps": 14.1, "partly_crystallised": false, "strongest_bragg_peak_of_the_cations": 0.218, "barriers_ev": {"electrons": 3.67, "holes": 0.545}, "r2scan_gap_at_one_k_point_ev": 0.985, "largest_force_left_ev_angstrom": 0.104, "structure_from_learned_potential": {"lattice_angstrom": [[9.567, 5.524, 0.0], [-9.567, 5.524, 0.0], [0.0, 0.0, 47.433]], "sites_fractional": [["Ga", 0.9963, 0.4926, 0.5918], ["Ga", 0.1706, 0.8337, 0.5901], ["Ga", 0.0081, 0.9997, 0.5936], ["Ga", 0.1704, 0.3345, 0.591], ["Ga", 0.3327, 0.6654, 0.5911], ["Ga", 0.3366, 0.1674, 0.5899], ["Ga", 0.5054, 0.5058, 0.5911], ["Ga", 0.671, 0.833, 0.59], ["Ga", 0.5069, 0.006, 0.5919], ["Ga", 0.666, 0.3334, 0.5912], ["Ga", 0.8341, 0.6678, 0.5898], ["Ga", 0.8396, 0.166, 0.5886], ["N", 0.1626, 0.6624, 0.5786], ["N", 0.3401, 0.001, 0.5771], ["N", 0.1684, 0.1669, 0.5781], ["N", 0.3368, 0.501, 0.578], ["N", 0.5019, 0.8355, 0.5795], ["N", 0.5011, 0.3364, 0.5781], ["N", 0.6688, 0.6675, 0.5757], ["N", 0.841, 0.9987, 0.5784], ["N", 0.6727, 0.1698, 0.5776], ["N", 0.8333, 0.4992, 0.5785], ["N", 0.0028, 0.8335, 0.578], ["N", 0.0054, 0.3346, 0.5769], ["Ga", 0.1656, 0.6658, 0.5369], ["Ga", 0.3346, 0.0002, 0.5364], ["Ga", 0.1662, 0.1663, 0.5369], ["Ga", 0.334, 0.4999, 0.5368], ["Ga", 0.5001, 0.8338, 0.5371], ["Ga", 0.5001, 0.3341, 0.5367], ["Ga", 0.6666, 0.6664, 0.5358], ["Ga", 0.8351, 0.9993, 0.5368], ["Ga", 0.667, 0.1671, 0.5364], ["Ga", 0.8333, 0.4998, 0.5368], ["Ga", 0.0002, 0.8339, 0.5368], ["Ga", 0.0013, 0.3342, 0.5362], ["N", 0.0, 0.5, 0.5233], ["N", 0.1667, 0.8333, 0.5233], ["N", 0.0, 0.0, 0.5233], ["N", 0.1667, 0.3333, 0.5233], ["N", 0.3333, 0.6667, 0.5233], ["N", 0.3333, 0.1667, 0.5233], ["N", 0.5, 0.5, 0.5233], ["N", 0.6667, 0.8333, 0.5233], ["N", 0.5, 0.0, 0.5233], ["N", 0.6667, 0.3333, 0.5233], ["N", 0.8333, 0.6667, 0.5233], ["N", 0.8333, 0.1667, 0.5233], ["Ga", 0.0, 0.5, 0.482], ["Ga", 0.1667, 0.8333, 0.482], ["Ga", 0.0, 0.0, 0.482], ["Ga", 0.1667, 0.3333, 0.482], ["Ga", 0.3333, 0.6667, 0.482], ["Ga", 0.3333, 0.1667, 0.482], ["Ga", 0.5, 0.5, 0.482], ["Ga", 0.6667, 0.8333, 0.482], ["Ga", 0.5, 0.0, 0.482], ["Ga", 0.6667, 0.3333, 0.482], ["Ga", 0.8333, 0.6667, 0.482], ["Ga", 0.8333, 0.1667, 0.482], ["N", 0.1667, 0.6667, 0.4685], ["N", 0.3333, 1.0, 0.4685], ["N", 0.1667, 0.1667, 0.4685], ["N", 0.3333, 0.5, 0.4685], ["N", 0.5, 0.8333, 0.4685], ["N", 0.5, 0.3333, 0.4685], ["N", 0.6667, 0.6667, 0.4685], ["N", 0.8333, 1.0, 0.4685], ["N", 0.6667, 0.1667, 0.4685], ["N", 0.8333, 0.5, 0.4685], ["N", 0.0, 0.8333, 0.4685], ["N", 1.0, 0.3333, 0.4685], ["Ga", 0.1667, 0.6667, 0.4273], ["Ga", 0.3333, 1.0, 0.4273], ["Ga", 0.1667, 0.1667, 0.4273], ["Ga", 0.3333, 0.5, 0.4273], ["Ga", 0.5, 0.8333, 0.4273], ["Ga", 0.5, 0.3333, 0.4273], ["Ga", 0.6667, 0.6667, 0.4273], ["Ga", 0.8333, 1.0, 0.4273], ["Ga", 0.6667, 0.1667, 0.4273], ["Ga", 0.8333, 0.5, 0.4273], ["Ga", 0.0, 0.8333, 0.4273], ["Ga", 1.0, 0.3333, 0.4273], ["N", 0.0, 0.5, 0.4138], ["N", 0.1667, 0.8333, 0.4138], ["N", 0.0, 0.0, 0.4138], ["N", 0.1667, 0.3333, 0.4138], ["N", 0.3333, 0.6667, 0.4138], ["N", 0.3333, 0.1667, 0.4138], ["N", 0.5, 0.5, 0.4138], ["N", 0.6667, 0.8333, 0.4138], ["N", 0.5, 0.0, 0.4138], ["N", 0.6667, 0.3333, 0.4138], ["N", 0.8333, 0.6667, 0.4138], ["N", 0.8333, 0.1667, 0.4138], ["Ga", 0.0, 0.5, 0.3725], ["Ga", 0.1667, 0.8333, 0.3725], ["Ga", 0.0, 0.0, 0.3725], ["Ga", 0.1667, 0.3333, 0.3725], ["Ga", 0.3333, 0.6667, 0.3725], ["Ga", 0.3333, 0.1667, 0.3725], ["Ga", 0.5, 0.5, 0.3725], ["Ga", 0.6667, 0.8333, 0.3725], ["Ga", 0.5, 0.0, 0.3725], ["Ga", 0.6667, 0.3333, 0.3725], ["Ga", 0.8333, 0.6667, 0.3725], ["Ga", 0.8333, 0.1667, 0.3725], ["N", 0.1667, 0.6667, 0.359], ["N", 0.3333, 1.0, 0.359], ["N", 0.1667, 0.1667, 0.359], ["N", 0.3333, 0.5, 0.359], ["N", 0.5, 0.8333, 0.359], ["N", 0.5, 0.3333, 0.359], ["N", 0.6667, 0.6667, 0.359], ["N", 0.8333, 1.0, 0.359], ["N", 0.6667, 0.1667, 0.359], ["N", 0.8333, 0.5, 0.359], ["N", 0.0, 0.8333, 0.359], ["N", 1.0, 0.3333, 0.359], ["H", 0.3333, 1.0, 0.3375], ["H", 0.1667, 0.1667, 0.3375], ["H", 0.3333, 0.5, 0.3375], ["H", 0.5, 0.8333, 0.3375], ["H", 0.6667, 0.6667, 0.3375], ["H", 0.6667, 0.1667, 0.3375], ["H", 0.8333, 0.5, 0.3375], ["H", 0.0, 0.8333, 0.3375], ["H", 1.0, 0.3333, 0.3375], ["Ga", 0.0002, 0.497, 0.0003], ["Ga", 0.1646, 0.8292, 0.9992], ["Ga", 0.9936, 0.9965, 0.0011], ["Ga", 0.1645, 0.3302, 0.0038], ["Ga", 0.3303, 0.6629, 0.0006], ["Ga", 0.3292, 0.1686, 0.9981], ["Ga", 0.4997, 0.5043, 0.0006], ["Ga", 0.6662, 0.8336, 0.0017], ["Ga", 0.4997, 0.9999, 0.0003], ["Ga", 0.6648, 0.3279, 0.999], ["Ga", 0.8241, 0.6585, 0.9996], ["Ga", 0.8325, 0.1631, 0.0025], ["N", 0.1648, 0.6651, 0.0139], ["N", 0.3302, 0.0007, 0.0119], ["N", 0.1627, 0.1616, 0.0139], ["N", 0.3334, 0.4993, 0.0149], ["N", 0.4955, 0.8307, 0.0128], ["N", 0.4992, 0.3337, 0.0118], ["N", 0.6662, 0.6681, 0.0148], ["N", 0.8312, 0.9974, 0.0162], ["N", 0.6652, 0.1643, 0.0143], ["N", 0.8322, 0.4948, 0.0125], ["N", 0.9956, 0.8272, 0.0117], ["N", 0.997, 0.3312, 0.015], ["Ga", 0.1665, 0.6665, 0.0548], ["Ga", 0.3328, 0.0004, 0.0539], ["Ga", 0.1664, 0.1655, 0.055], ["Ga", 0.3343, 0.5007, 0.0554], ["Ga", 0.4995, 0.833, 0.0546], ["Ga", 0.5, 0.3334, 0.0539], ["Ga", 0.667, 0.6672, 0.0552], ["Ga", 0.8333, 0.9997, 0.056], ["Ga", 0.6666, 0.1666, 0.055], ["Ga", 0.8332, 0.4989, 0.0542], ["Ga", 0.9992, 0.832, 0.054], ["Ga", 0.9992, 0.3332, 0.0555], ["N", 0.0, 0.5, 0.0682], ["N", 0.1667, 0.8333, 0.0682], ["N", 0.0, 0.0, 0.0682], ["N", 0.1667, 0.3333, 0.0682], ["N", 0.3333, 0.6667, 0.0682], ["N", 0.3333, 0.1667, 0.0682], ["N", 0.5, 0.5, 0.0682], ["N", 0.6667, 0.8333, 0.0682], ["N", 0.5, 0.0, 0.0682], ["N", 0.6667, 0.3333, 0.0682], ["N", 0.8333, 0.6667, 0.0682], ["N", 0.8333, 0.1667, 0.0682], ["Ga", 0.0, 0.5, 0.1095], ["Ga", 0.1667, 0.8333, 0.1095], ["Ga", 0.0, 0.0, 0.1095], ["Ga", 0.1667, 0.3333, 0.1095], ["Ga", 0.3333, 0.6667, 0.1095], ["Ga", 0.3333, 0.1667, 0.1095], ["Ga", 0.5, 0.5, 0.1095], ["Ga", 0.6667, 0.8333, 0.1095], ["Ga", 0.5, 0.0, 0.1095], ["Ga", 0.6667, 0.3333, 0.1095], ["Ga", 0.8333, 0.6667, 0.1095], ["Ga", 0.8333, 0.1667, 0.1095], ["N", 0.1667, 0.6667, 0.123], ["N", 0.3333, 1.0, 0.123], ["N", 0.1667, 0.1667, 0.123], ["N", 0.3333, 0.5, 0.123], ["N", 0.5, 0.8333, 0.123], ["N", 0.5, 0.3333, 0.123], ["N", 0.6667, 0.6667, 0.123], ["N", 0.8333, 1.0, 0.123], ["N", 0.6667, 0.1667, 0.123], ["N", 0.8333, 0.5, 0.123], ["N", 0.0, 0.8333, 0.123], ["N", 1.0, 0.3333, 0.123], ["Ga", 0.1667, 0.6667, 0.1643], ["Ga", 0.3333, 1.0, 0.1643], ["Ga", 0.1667, 0.1667, 0.1643], ["Ga", 0.3333, 0.5, 0.1643], ["Ga", 0.5, 0.8333, 0.1643], ["Ga", 0.5, 0.3333, 0.1643], ["Ga", 0.6667, 0.6667, 0.1643], ["Ga", 0.8333, 1.0, 0.1643], ["Ga", 0.6667, 0.1667, 0.1643], ["Ga", 0.8333, 0.5, 0.1643], ["Ga", 0.0, 0.8333, 0.1643], ["Ga", 1.0, 0.3333, 0.1643], ["N", 0.0, 0.5, 0.1778], ["N", 0.1667, 0.8333, 0.1778], ["N", 0.0, 0.0, 0.1778], ["N", 0.1667, 0.3333, 0.1778], ["N", 0.3333, 0.6667, 0.1778], ["N", 0.3333, 0.1667, 0.1778], ["N", 0.5, 0.5, 0.1778], ["N", 0.6667, 0.8333, 0.1778], ["N", 0.5, 0.0, 0.1778], ["N", 0.6667, 0.3333, 0.1778], ["N", 0.8333, 0.6667, 0.1778], ["N", 0.8333, 0.1667, 0.1778], ["Ga", 0.0, 0.5, 0.219], ["Ga", 0.1667, 0.8333, 0.219], ["Ga", 0.0, 0.0, 0.219], ["Ga", 0.1667, 0.3333, 0.219], ["Ga", 0.3333, 0.6667, 0.219], ["Ga", 0.3333, 0.1667, 0.219], ["Ga", 0.5, 0.5, 0.219], ["Ga", 0.6667, 0.8333, 0.219], ["Ga", 0.5, 0.0, 0.219], ["Ga", 0.6667, 0.3333, 0.219], ["Ga", 0.8333, 0.6667, 0.219], ["Ga", 0.8333, 0.1667, 0.219], ["N", 0.1667, 0.6667, 0.2325], ["N", 0.3333, 1.0, 0.2325], ["N", 0.1667, 0.1667, 0.2325], ["N", 0.3333, 0.5, 0.2325], ["N", 0.5, 0.8333, 0.2325], ["N", 0.5, 0.3333, 0.2325], ["N", 0.6667, 0.6667, 0.2325], ["N", 0.8333, 1.0, 0.2325], ["N", 0.6667, 0.1667, 0.2325], ["N", 0.8333, 0.5, 0.2325], ["N", 0.0, 0.8333, 0.2325], ["N", 1.0, 0.3333, 0.2325], ["H", 0.3333, 1.0, 0.254], ["H", 0.1667, 0.1667, 0.254], ["H", 0.3333, 0.5, 0.254], ["H", 0.5, 0.8333, 0.254], ["H", 0.6667, 0.6667, 0.254], ["H", 0.6667, 0.1667, 0.254], ["H", 0.8333, 0.5, 0.254], ["H", 0.0, 0.8333, 0.254], ["H", 1.0, 0.3333, 0.254], ["O", 0.4252, 0.7507, 0.6697], ["O", 0.1802, 0.8183, 0.8575], ["P", 0.8022, 0.749, 0.6965], ["O", 0.9564, 0.2782, 0.9025], ["Ta", 0.2799, 0.1429, 0.9223], ["O", 0.7885, 0.6084, 0.708], ["O", 0.1341, 0.211, 0.9189], ["P", 0.361, 0.9794, 0.7928], ["O", 0.0033, 0.3164, 0.6684], ["O", 0.6605, 0.5803, 0.7539], ["O", 0.3009, 0.2958, 0.8387], ["O", 0.6816, 0.6837, 0.6711], ["O", 0.519, 0.5626, 0.9632], ["O", 0.2593, 0.4963, 0.6714], ["Ta", 0.7713, 0.0991, 0.8908], ["O", 0.8584, 0.9105, 0.8329], ["O", 0.3561, 0.1195, 0.7177], ["O", 0.2326, 0.0025, 0.6721], ["O", 0.3506, 0.2798, 0.8913], ["P", 0.2546, 0.4678, 0.7741], ["P", 0.8944, 0.8258, 0.855], ["O", 0.1612, 0.0181, 0.8326], ["O", 0.0331, 0.4835, 0.9616], ["O", 0.456, 0.1432, 0.9262], ["P", 0.1071, 0.3185, 0.9049], ["O", 0.1784, 0.4663, 0.9209], ["P", 0.3251, 0.3563, 0.867], ["O", 0.955, 0.9876, 0.9628], ["O", 0.2648, 0.3351, 0.7815], ["P", 0.163, 0.3394, 0.6619], ["O", 0.2025, 0.8491, 0.8055], ["O", 0.7551, 0.586, 0.964], ["O", 0.3382, 0.5774, 0.7995], ["O", 0.3921, 0.9235, 0.768], ["P", 0.6501, 0.4965, 0.7263], ["O", 0.8419, 0.1369, 0.9643], ["P", 0.111, 0.8043, 0.932], ["O", 0.5409, 0.5497, 0.6294], ["O", 0.0857, 0.0359, 0.7735], ["Ta", 0.5483, 0.6657, 0.7392], ["O", 0.8669, 0.1664, 0.6272], ["O", 0.3225, 0.1356, 0.6283], ["O", 0.751, 0.0474, 0.8205], ["P", 0.1311, 0.8708, 0.8312], ["O", 0.418, 0.8993, 0.8741], ["P", 0.3657, 0.0526, 0.6925], ["O", 0.6168, 0.2995, 0.6295], ["Ta", 0.6295, 0.5442, 0.8865], ["O", 0.9873, 0.9053, 0.8781], ["O", 0.6722, 0.142, 0.8638], ["O", 0.1862, 0.241, 0.6777], ["P", 0.4937, 0.8684, 0.6937], ["O", 0.5684, 0.74, 0.7769], ["O", 0.7249, 0.7919, 0.7176], ["O", 0.6746, 0.1411, 0.9211], ["O", 0.756, 0.7, 0.8626], ["O", 0.501, 0.1576, 0.673], ["O", 0.2924, 0.0355, 0.886], ["P", 0.1691, 0.4867, 0.9537], ["O", 0.6926, 0.872, 0.9636], ["O", 0.6774, 0.4271, 0.8749], ["P", 0.8283, 0.9993, 0.9526], ["O", 0.577, 0.4428, 0.9251], ["O", 0.5124, 0.7865, 0.8252], ["O", 0.3462, 0.11, 0.7919], ["O", 0.3784, 0.9178, 0.6958], ["O", 0.7501, 0.2394, 0.6621], ["P", 0.8926, 0.2897, 0.6457], ["P", 0.5988, 0.179, 0.6481], ["O", 0.9143, 0.1245, 0.8617], ["O", 0.8046, 0.6638, 0.6283], ["O", 0.1587, 0.6599, 0.6702], ["O", 0.1734, 0.3607, 0.9657], ["O", 0.662, 0.918, 0.875], ["O", 0.8236, 0.0036, 0.9208], ["O", 0.973, 0.6906, 0.9247], ["P", 0.2867, 0.8991, 0.8824], ["O", 0.6293, 0.9817, 0.6847], ["P", 0.5027, 0.6663, 0.8058], ["O", 0.5624, 0.586, 0.8175], ["P", 0.6802, 0.6777, 0.639], ["O", 0.4559, 0.0032, 0.8194], ["O", 0.1138, 0.4434, 0.7704], ["P", 0.2712, 0.6397, 0.6601], ["O", 0.5488, 0.0449, 0.631], ["O", 0.2966, 0.6256, 0.9617], ["O", 0.4486, 0.5064, 0.8712], ["O", 0.0619, 0.9996, 0.632], ["P", 0.6383, 0.5735, 0.9443], ["P", 0.8905, 0.068, 0.8315], ["O", 0.6448, 0.3628, 0.7269], ["O", 0.6892, 0.8135, 0.6281], ["P", 0.1972, 0.0009, 0.6402], ["O", 0.1932, 0.8692, 0.6283], ["O", 0.3574, 0.5327, 0.7488], ["O", 0.4815, 0.7848, 0.7202], ["O", 0.1743, 0.804, 0.9609], ["O", 0.291, 0.6354, 0.6281], ["O", 0.53, 0.516, 0.7126], ["O", 0.1873, 0.3642, 0.8762], ["O", 0.0185, 0.1554, 0.8145], ["O", 0.9379, 0.8491, 0.6853], ["O", 0.9698, 0.7679, 0.8326], ["Ta", 0.5731, 0.9637, 0.8439], ["Ta", 0.1934, 0.1538, 0.7982], ["O", 0.6922, 0.6854, 0.921], ["O", 0.168, 0.338, 0.6295], ["O", 0.93, 0.4213, 0.6287], ["O", 0.5144, 0.0164, 0.9615], ["O", 0.6521, 0.2813, 0.9608], ["P", 0.5772, 0.1482, 0.943], ["O", 0.1367, 0.9567, 0.9295], ["O", 0.2279, 0.8074, 0.9095], ["O", 0.3058, 0.1913, 0.9602]]}, "structure_after_r2scan": {"lattice_angstrom": [[9.567, 5.524, 0.0], [-9.567, 5.524, 0.0], [0.0, 0.0, 47.433]], "sites_fractional": [["Ga", 0.9943, 0.4927, 0.5922], ["Ga", 0.1684, 0.8341, 0.5906], ["Ga", 0.0056, 0.0001, 0.5936], ["Ga", 0.1684, 0.3345, 0.5912], ["Ga", 0.3298, 0.6652, 0.5914], ["Ga", 0.3343, 0.1675, 0.59], ["Ga", 0.5029, 0.5052, 0.5909], ["Ga", 0.6686, 0.833, 0.5904], ["Ga", 0.5046, 0.0061, 0.5922], ["Ga", 0.6639, 0.333, 0.5915], ["Ga", 0.8314, 0.6677, 0.5906], ["Ga", 0.8375, 0.1663, 0.589], ["N", 0.1603, 0.6632, 0.5785], ["N", 0.3382, 0.0011, 0.5772], ["N", 0.1665, 0.1673, 0.5779], ["N", 0.3346, 0.5013, 0.5781], ["N", 0.4995, 0.8354, 0.5796], ["N", 0.4994, 0.336, 0.578], ["N", 0.6671, 0.6679, 0.5758], ["N", 0.8385, 0.9988, 0.5785], ["N", 0.6705, 0.1696, 0.5776], ["N", 0.8311, 0.4994, 0.5787], ["N", 0.0002, 0.8332, 0.5781], ["N", 0.0034, 0.3347, 0.577], ["Ga", 0.1651, 0.6659, 0.5371], ["Ga", 0.3344, 0.0001, 0.5366], ["Ga", 0.166, 0.1665, 0.5369], ["Ga", 0.3336, 0.4999, 0.5369], ["Ga", 0.4998, 0.8338, 0.5374], ["Ga", 0.4999, 0.3341, 0.5368], ["Ga", 0.6667, 0.6665, 0.5359], ["Ga", 0.8349, 0.9994, 0.537], ["Ga", 0.6668, 0.1671, 0.5366], ["Ga", 0.8331, 0.5, 0.5372], ["Ga", 0.9998, 0.8336, 0.537], ["Ga", 0.0012, 0.3343, 0.5364], ["N", 0.0, 0.5, 0.5233], ["N", 0.1667, 0.8333, 0.5233], ["N", 0.0, 0.0, 0.5233], ["N", 0.1667, 0.3333, 0.5233], ["N", 0.3333, 0.6667, 0.5233], ["N", 0.3333, 0.1667, 0.5233], ["N", 0.5, 0.5, 0.5233], ["N", 0.6667, 0.8333, 0.5233], ["N", 0.5, 0.0, 0.5233], ["N", 0.6667, 0.3333, 0.5233], ["N", 0.8333, 0.6667, 0.5233], ["N", 0.8333, 0.1667, 0.5233], ["Ga", 0.0, 0.5, 0.482], ["Ga", 0.1667, 0.8333, 0.482], ["Ga", 0.0, 0.0, 0.482], ["Ga", 0.1667, 0.3333, 0.482], ["Ga", 0.3333, 0.6667, 0.482], ["Ga", 0.3333, 0.1667, 0.482], ["Ga", 0.5, 0.5, 0.482], ["Ga", 0.6667, 0.8333, 0.482], ["Ga", 0.5, 0.0, 0.482], ["Ga", 0.6667, 0.3333, 0.482], ["Ga", 0.8333, 0.6667, 0.482], ["Ga", 0.8333, 0.1667, 0.482], ["N", 0.1667, 0.6667, 0.4685], ["N", 0.3333, 1.0, 0.4685], ["N", 0.1667, 0.1667, 0.4685], ["N", 0.3333, 0.5, 0.4685], ["N", 0.5, 0.8333, 0.4685], ["N", 0.5, 0.3333, 0.4685], ["N", 0.6667, 0.6667, 0.4685], ["N", 0.8333, 1.0, 0.4685], ["N", 0.6667, 0.1667, 0.4685], ["N", 0.8333, 0.5, 0.4685], ["N", 0.0, 0.8333, 0.4685], ["N", 1.0, 0.3333, 0.4685], ["Ga", 0.1667, 0.6667, 0.4273], ["Ga", 0.3333, 1.0, 0.4273], ["Ga", 0.1667, 0.1667, 0.4273], ["Ga", 0.3333, 0.5, 0.4273], ["Ga", 0.5, 0.8333, 0.4273], ["Ga", 0.5, 0.3333, 0.4273], ["Ga", 0.6667, 0.6667, 0.4273], ["Ga", 0.8333, 1.0, 0.4273], ["Ga", 0.6667, 0.1667, 0.4273], ["Ga", 0.8333, 0.5, 0.4273], ["Ga", 0.0, 0.8333, 0.4273], ["Ga", 1.0, 0.3333, 0.4273], ["N", 0.0, 0.5, 0.4138], ["N", 0.1667, 0.8333, 0.4138], ["N", 0.0, 0.0, 0.4138], ["N", 0.1667, 0.3333, 0.4138], ["N", 0.3333, 0.6667, 0.4138], ["N", 0.3333, 0.1667, 0.4138], ["N", 0.5, 0.5, 0.4138], ["N", 0.6667, 0.8333, 0.4138], ["N", 0.5, 0.0, 0.4138], ["N", 0.6667, 0.3333, 0.4138], ["N", 0.8333, 0.6667, 0.4138], ["N", 0.8333, 0.1667, 0.4138], ["Ga", 0.0, 0.5, 0.3725], ["Ga", 0.1667, 0.8333, 0.3725], ["Ga", 0.0, 0.0, 0.3725], ["Ga", 0.1667, 0.3333, 0.3725], ["Ga", 0.3333, 0.6667, 0.3725], ["Ga", 0.3333, 0.1667, 0.3725], ["Ga", 0.5, 0.5, 0.3725], ["Ga", 0.6667, 0.8333, 0.3725], ["Ga", 0.5, 0.0, 0.3725], ["Ga", 0.6667, 0.3333, 0.3725], ["Ga", 0.8333, 0.6667, 0.3725], ["Ga", 0.8333, 0.1667, 0.3725], ["N", 0.1667, 0.6667, 0.359], ["N", 0.3333, 1.0, 0.359], ["N", 0.1667, 0.1667, 0.359], ["N", 0.3333, 0.5, 0.359], ["N", 0.5, 0.8333, 0.359], ["N", 0.5, 0.3333, 0.359], ["N", 0.6667, 0.6667, 0.359], ["N", 0.8333, 1.0, 0.359], ["N", 0.6667, 0.1667, 0.359], ["N", 0.8333, 0.5, 0.359], ["N", 0.0, 0.8333, 0.359], ["N", 1.0, 0.3333, 0.359], ["H", 0.3333, 1.0, 0.3375], ["H", 0.1667, 0.1667, 0.3375], ["H", 0.3333, 0.5, 0.3375], ["H", 0.5, 0.8333, 0.3375], ["H", 0.6667, 0.6667, 0.3375], ["H", 0.6667, 0.1667, 0.3375], ["H", 0.8333, 0.5, 0.3375], ["H", 0.0, 0.8333, 0.3375], ["H", 1.0, 0.3333, 0.3375], ["Ga", 0.0022, 0.4985, 0.9999], ["Ga", 0.1659, 0.8306, 0.9987], ["Ga", 0.9955, 0.9977, 0.001], ["Ga", 0.1663, 0.3318, 0.0033], ["Ga", 0.3324, 0.6647, 0.0006], ["Ga", 0.3315, 0.1704, 0.9976], ["Ga", 0.5016, 0.505, 0.9998], ["Ga", 0.6682, 0.8358, 0.0013], ["Ga", 0.5012, 0.002, 0.9998], ["Ga", 0.6669, 0.3291, 0.9989], ["Ga", 0.8259, 0.661, 0.9994], ["Ga", 0.8344, 0.1641, 0.0024], ["N", 0.1665, 0.6667, 0.0138], ["N", 0.3316, 0.0019, 0.0118], ["N", 0.1648, 0.1635, 0.0136], ["N", 0.3358, 0.5007, 0.0147], ["N", 0.4975, 0.8329, 0.0127], ["N", 0.5015, 0.3351, 0.0119], ["N", 0.667, 0.6694, 0.0145], ["N", 0.8331, 0.9986, 0.0163], ["N", 0.6672, 0.1654, 0.0143], ["N", 0.834, 0.4967, 0.0122], ["N", 0.9974, 0.8286, 0.0118], ["N", 0.9989, 0.3329, 0.0148], ["Ga", 0.1666, 0.6668, 0.0546], ["Ga", 0.3329, 0.0005, 0.0537], ["Ga", 0.1666, 0.1658, 0.0548], ["Ga", 0.3346, 0.5008, 0.0552], ["Ga", 0.4997, 0.8334, 0.0544], ["Ga", 0.5002, 0.3336, 0.0537], ["Ga", 0.6669, 0.6672, 0.055], ["Ga", 0.8334, 0.9998, 0.0559], ["Ga", 0.6667, 0.1666, 0.0549], ["Ga", 0.8334, 0.4992, 0.054], ["Ga", 0.9995, 0.8322, 0.0539], ["Ga", 0.9994, 0.3335, 0.0553], ["N", 0.0, 0.5, 0.0682], ["N", 0.1667, 0.8333, 0.0682], ["N", 0.0, 0.0, 0.0682], ["N", 0.1667, 0.3333, 0.0682], ["N", 0.3333, 0.6667, 0.0682], ["N", 0.3333, 0.1667, 0.0682], ["N", 0.5, 0.5, 0.0682], ["N", 0.6667, 0.8333, 0.0682], ["N", 0.5, 0.0, 0.0682], ["N", 0.6667, 0.3333, 0.0682], ["N", 0.8333, 0.6667, 0.0682], ["N", 0.8333, 0.1667, 0.0682], ["Ga", 0.0, 0.5, 0.1095], ["Ga", 0.1667, 0.8333, 0.1095], ["Ga", 0.0, 0.0, 0.1095], ["Ga", 0.1667, 0.3333, 0.1095], ["Ga", 0.3333, 0.6667, 0.1095], ["Ga", 0.3333, 0.1667, 0.1095], ["Ga", 0.5, 0.5, 0.1095], ["Ga", 0.6667, 0.8333, 0.1095], ["Ga", 0.5, 0.0, 0.1095], ["Ga", 0.6667, 0.3333, 0.1095], ["Ga", 0.8333, 0.6667, 0.1095], ["Ga", 0.8333, 0.1667, 0.1095], ["N", 0.1667, 0.6667, 0.123], ["N", 0.3333, 1.0, 0.123], ["N", 0.1667, 0.1667, 0.123], ["N", 0.3333, 0.5, 0.123], ["N", 0.5, 0.8333, 0.123], ["N", 0.5, 0.3333, 0.123], ["N", 0.6667, 0.6667, 0.123], ["N", 0.8333, 1.0, 0.123], ["N", 0.6667, 0.1667, 0.123], ["N", 0.8333, 0.5, 0.123], ["N", 0.0, 0.8333, 0.123], ["N", 1.0, 0.3333, 0.123], ["Ga", 0.1667, 0.6667, 0.1643], ["Ga", 0.3333, 1.0, 0.1643], ["Ga", 0.1667, 0.1667, 0.1643], ["Ga", 0.3333, 0.5, 0.1643], ["Ga", 0.5, 0.8333, 0.1643], ["Ga", 0.5, 0.3333, 0.1643], ["Ga", 0.6667, 0.6667, 0.1643], ["Ga", 0.8333, 1.0, 0.1643], ["Ga", 0.6667, 0.1667, 0.1643], ["Ga", 0.8333, 0.5, 0.1643], ["Ga", 0.0, 0.8333, 0.1643], ["Ga", 1.0, 0.3333, 0.1643], ["N", 0.0, 0.5, 0.1778], ["N", 0.1667, 0.8333, 0.1778], ["N", 0.0, 0.0, 0.1778], ["N", 0.1667, 0.3333, 0.1778], ["N", 0.3333, 0.6667, 0.1778], ["N", 0.3333, 0.1667, 0.1778], ["N", 0.5, 0.5, 0.1778], ["N", 0.6667, 0.8333, 0.1778], ["N", 0.5, 0.0, 0.1778], ["N", 0.6667, 0.3333, 0.1778], ["N", 0.8333, 0.6667, 0.1778], ["N", 0.8333, 0.1667, 0.1778], ["Ga", 0.0, 0.5, 0.219], ["Ga", 0.1667, 0.8333, 0.219], ["Ga", 0.0, 0.0, 0.219], ["Ga", 0.1667, 0.3333, 0.219], ["Ga", 0.3333, 0.6667, 0.219], ["Ga", 0.3333, 0.1667, 0.219], ["Ga", 0.5, 0.5, 0.219], ["Ga", 0.6667, 0.8333, 0.219], ["Ga", 0.5, 0.0, 0.219], ["Ga", 0.6667, 0.3333, 0.219], ["Ga", 0.8333, 0.6667, 0.219], ["Ga", 0.8333, 0.1667, 0.219], ["N", 0.1667, 0.6667, 0.2325], ["N", 0.3333, 1.0, 0.2325], ["N", 0.1667, 0.1667, 0.2325], ["N", 0.3333, 0.5, 0.2325], ["N", 0.5, 0.8333, 0.2325], ["N", 0.5, 0.3333, 0.2325], ["N", 0.6667, 0.6667, 0.2325], ["N", 0.8333, 1.0, 0.2325], ["N", 0.6667, 0.1667, 0.2325], ["N", 0.8333, 0.5, 0.2325], ["N", 0.0, 0.8333, 0.2325], ["N", 1.0, 0.3333, 0.2325], ["H", 0.3333, 1.0, 0.254], ["H", 0.1667, 0.1667, 0.254], ["H", 0.3333, 0.5, 0.254], ["H", 0.5, 0.8333, 0.254], ["H", 0.6667, 0.6667, 0.254], ["H", 0.6667, 0.1667, 0.254], ["H", 0.8333, 0.5, 0.254], ["H", 0.0, 0.8333, 0.254], ["H", 1.0, 0.3333, 0.254], ["O", 0.4112, 0.7515, 0.6687], ["O", 0.1897, 0.8276, 0.8567], ["P", 0.7848, 0.7455, 0.6973], ["O", 0.9643, 0.2853, 0.9024], ["Ta", 0.2896, 0.1526, 0.9215], ["O", 0.7683, 0.6052, 0.7095], ["O", 0.1428, 0.2195, 0.9185], ["P", 0.3703, 0.9898, 0.7926], ["O", 0.9955, 0.3143, 0.6684], ["O", 0.6405, 0.5812, 0.7551], ["O", 0.3064, 0.3031, 0.838], ["O", 0.6654, 0.6757, 0.6714], ["O", 0.5198, 0.5557, 0.9622], ["O", 0.252, 0.4952, 0.671], ["Ta", 0.7797, 0.1054, 0.8905], ["O", 0.8592, 0.911, 0.8331], ["O", 0.3456, 0.1192, 0.718], ["O", 0.2224, 0.0064, 0.6722], ["O", 0.3613, 0.2919, 0.8907], ["P", 0.2503, 0.4741, 0.778], ["P", 0.9017, 0.8294, 0.8547], ["O", 0.1678, 0.0253, 0.8319], ["O", 0.0383, 0.4888, 0.9612], ["O", 0.4664, 0.1535, 0.9254], ["P", 0.1151, 0.3261, 0.9045], ["O", 0.1858, 0.4738, 0.9207], ["P", 0.3324, 0.3652, 0.8661], ["O", 0.9583, 0.9877, 0.9629], ["O", 0.2613, 0.3393, 0.7811], ["P", 0.1548, 0.3375, 0.6619], ["O", 0.2113, 0.8577, 0.8046], ["O", 0.7639, 0.6, 0.9633], ["O", 0.346, 0.5764, 0.8033], ["O", 0.4054, 0.9367, 0.7679], ["P", 0.6286, 0.4955, 0.7278], ["O", 0.848, 0.1395, 0.9645], ["P", 0.1144, 0.8124, 0.9312], ["O", 0.5329, 0.5474, 0.6291], ["O", 0.0926, 0.0371, 0.7725], ["Ta", 0.5314, 0.6686, 0.7401], ["O", 0.8554, 0.1639, 0.6276], ["O", 0.3149, 0.1378, 0.6283], ["O", 0.7546, 0.0509, 0.8205], ["P", 0.1389, 0.8783, 0.8304], ["O", 0.4257, 0.9089, 0.8746], ["P", 0.3546, 0.0535, 0.6928], ["O", 0.6104, 0.2985, 0.6295], ["Ta", 0.6329, 0.5445, 0.8854], ["O", 0.9958, 0.9125, 0.8773], ["O", 0.6816, 0.1513, 0.864], ["O", 0.1794, 0.24, 0.6775], ["P", 0.4776, 0.8672, 0.6933], ["O", 0.5617, 0.7474, 0.7773], ["O", 0.7081, 0.7929, 0.7175], ["O", 0.6819, 0.1441, 0.9214], ["O", 0.7678, 0.7, 0.8627], ["O", 0.491, 0.1578, 0.673], ["O", 0.2983, 0.0439, 0.8857], ["P", 0.1742, 0.4915, 0.9535], ["O", 0.6962, 0.8754, 0.9634], ["O", 0.6679, 0.4216, 0.8721], ["P", 0.8332, 0.0017, 0.9524], ["O", 0.595, 0.4488, 0.9242], ["O", 0.5161, 0.7936, 0.8262], ["O", 0.3543, 0.1195, 0.7917], ["O", 0.3617, 0.9157, 0.695], ["O", 0.7424, 0.24, 0.6627], ["P", 0.8838, 0.2881, 0.6461], ["P", 0.5907, 0.1785, 0.6485], ["O", 0.9212, 0.1285, 0.8614], ["O", 0.7966, 0.6628, 0.6288], ["O", 0.1427, 0.6516, 0.6698], ["O", 0.1763, 0.3644, 0.9654], ["O", 0.669, 0.9257, 0.875], ["O", 0.8322, 0.0087, 0.9207], ["O", 0.9758, 0.702, 0.9234], ["P", 0.2929, 0.9072, 0.882], ["O", 0.6127, 0.9817, 0.6845], ["P", 0.5109, 0.6757, 0.8071], ["O", 0.5834, 0.6057, 0.8177], ["P", 0.6709, 0.6752, 0.6394], ["O", 0.4624, 0.0122, 0.8196], ["O", 0.1108, 0.4554, 0.7788], ["P", 0.2582, 0.6362, 0.6598], ["O", 0.5407, 0.0449, 0.6313], ["O", 0.3019, 0.6297, 0.9618], ["O", 0.4543, 0.5165, 0.8702], ["O", 0.0538, 0.999, 0.6319], ["P", 0.6449, 0.5796, 0.9432], ["P", 0.8935, 0.0691, 0.8314], ["O", 0.6202, 0.3607, 0.7285], ["O", 0.6804, 0.8112, 0.6285], ["P", 0.1901, 0.0031, 0.6402], ["O", 0.189, 0.8722, 0.6286], ["O", 0.3411, 0.5448, 0.7513], ["O", 0.4609, 0.782, 0.7195], ["O", 0.1726, 0.8056, 0.9604], ["O", 0.2748, 0.63, 0.6277], ["O", 0.509, 0.5161, 0.714], ["O", 0.1938, 0.3717, 0.8757], ["O", 0.0198, 0.1532, 0.8137], ["O", 0.9203, 0.843, 0.6856], ["O", 0.978, 0.7742, 0.8318], ["Ta", 0.5794, 0.9734, 0.8441], ["Ta", 0.1959, 0.1569, 0.7972], ["O", 0.6885, 0.6911, 0.9205], ["O", 0.1575, 0.3341, 0.6295], ["O", 0.9221, 0.4188, 0.6288], ["O", 0.5159, 0.0222, 0.9613], ["O", 0.6608, 0.2861, 0.9608], ["P", 0.5841, 0.1541, 0.9426], ["O", 0.1458, 0.9667, 0.9295], ["O", 0.2313, 0.8143, 0.909], ["O", 0.3145, 0.1985, 0.9599]]}, "definitions": "The barrier for holes is the channel's valence edge less the insulator's, and that for electrons is the insulator's conduction edge less the channel's. By our own rule, the glass's valence edge passes over one filled level for every 20 anions, which in oxides usually puts it 0.2 to 0.7 eV under the highest, and with nitrogen can put it further. Its conduction edge passes over up to as many empty levels that are spread over fewer than ten atoms.", "run_times": ["r²SCAN and HSE06 on the channel's crystal (4 atoms): 11 s on 16 vCPUs (Intel Xeon).", "melt, quench and vibrations of the glass with PET-MAD, 6 runs (105 atoms): 1,913 to 1,965 s each on 4 vCPUs (AMD EPYC).", "r²SCAN relaxation of the glass in the DFT code, 6 runs (105 atoms): 298 to 914 s each on 16 vCPUs (AMD EPYC, Intel Xeon).", "levels of the glass in the DFT code, once with HSE06 and twice with dielectric-dependent PBE0, 6 runs (105 atoms): 235 to 437 s each on 16 vCPUs (AMD EPYC, Intel Xeon).", "melt and quench of the insulator on the channel with PET-MAD, 10 runs (282 atoms): 1,233 to 5,911 s each on 16 vCPUs (AMD EPYC).", "r²SCAN relaxation of the stack in the DFT code, 10 runs (372 atoms): 541 to 1,121 s each on 16 vCPUs (AMD EPYC, Intel Xeon)."]}